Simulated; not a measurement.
{"formula": "CaYCuSe3", "space_group": "Cmcm", "property": "elastic stiffness", "method": {"name": "r²SCAN, from the stresses under strains of about 1% with the atoms relaxed, at 0 K", "program": "dft", "known_error": "In our tests of r²SCAN on semiconductors and insulators without moments, the bulk modulus was typically 6% from the measured one (167 crystals), and the shear modulus 4%, mostly too high (57)."}, "notes": ["The constants are the independent ones, in Voigt's notation, with x along a and y in the plane of a and b.", "The remaining notes are on the crystal's structure and ground state.", "r²SCAN puts Cu's and Ag's filled d levels too high, so such a compound's gap is typically 0.6 to 1.1 eV too narrow, and can close."], "caution": "Some of these results are doubtful; see the notes after them.", "values": {"bulk_modulus_GPa": null, "shear_modulus_GPa": null, "young_modulus_GPa": null, "poisson_ratio": null, "elastically_stable": false, "elastic_constants_GPa": {"C11": 128, "C12": 34.4, "C13": 22.8, "C22": 85.5, "C23": 32.3, "C33": 94.4, "C44": -1.3, "C55": 30.5, "C66": 35.0}, "density_g_per_cm3": 5.1}, "structure": {"cell": {"a": 3.994, "b": 13.166, "c": 10.63}, "sites": [["Ca", "4c", 0, 0.2432, 0.25], ["Y", "4a", 0, 0, 0], ["Cu", "4c", 0, 0.5245, 0.25], ["Se", "4c", 0, 0.9126, 0.25], ["Se", "8f", 0, 0.3579, 0.5735]], "relaxed_in": "r²SCAN", "starting_structure": "a calculated one, made by putting other elements into a structure from the Materials Project or the Crystallography Open Database and relaxing it with the learned potential PET-OMat"}, "ground_state": {"method": "r²SCAN", "program": "dft", "energy_above_hull_meV_per_atom": 0, "magnetic_order": "none"}, "notes_on_the_results": {"notes": ["The crystal is mechanically unstable, and has no moduli: the strain ε₄ lowers its energy. That strain's stiffness is so near zero that a small error could reverse this."]}, "run_times": {"this_property": ["r²SCAN relaxation in a fixed cell for the elastic constants, 6 runs (12 atoms, 80 k-points): from 14 s (1 step) to 66 s (5 steps) on 4 vCPUs, summing to 3.5 min.", "r²SCAN relaxation in a fixed cell for the elastic constants (12 atoms, 80 k-points, 4 steps): 12 s on 16 vCPUs (AMD EPYC).", "Together these used 17 vCPU-minutes."]}}